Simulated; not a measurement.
{"formula": "Ca3TiNb3N8", "space_group": "R-3m", "property": "optical response and colour of a metal", "method": {"name": "r²SCAN", "program": "dft", "known_error": "In our tests on 21 metals, its reflectance near 633 nm missed the measured one by 4 percentage points in the median, but by 19 to 28 in copper, TiN and AuAl₂, and in an earlier test by 38 in VN."}, "notes": ["The spectrum is that of independent particles, without local fields or spin–orbit coupling. The free electrons' damping isn't calculated, but taken as 0.1 eV. The transitions between bands are smeared by 0.1 eV, and their lifetimes, which would smooth peaks and dips, are left out.", "A reflectance is a flat surface's at normal incidence, and the colour is that of its mirror reflection in daylight. They and ε are means over polarisations. The film is free-standing and has that mean ε, and the sunlight is AM1.5G. The sphere is far smaller than the wavelength, and a value for a range is a mean over photon energy.", "The lowest plasmon is taken as the first energy at which ε₁ rises through zero with an ε₂ under 2, or under 5 if that zero is sharp. The strongest peak of energy loss can lie far higher. Over 8 eV ε₁ often grazes zero, so the plasmon can be many eV wide, and another zero could have counted. Its energy hasn't been tested against measurement."], "structure": {"cell": {"a": 6.23, "c": 16.746}, "sites": [["Ca", "9d", 0.5, 0, 0.5], ["Ti", "3a", 0, 0, 0], ["Nb", "9e", 0.5, 0, 0], ["N", "6c", 0, 0, 0.2615], ["N", "18h", 0.1649, 0.8351, 0.0659]], "relaxed_in": "r²SCAN", "starting_structure": "a calculated one from the Alexandria database"}, "values": {"unscreened_plasma_energy_of_free_electrons_eV": 2.99, "least_unscreened_plasma_energy_over_polarisations_eV": 2.72, "polarisation_of_plasmon_and_onset": "across c", "lowest_plasmon_eV": 13.46, "interband_onset_eV": null, "reflectance_percent": {"450 nm": 36, "550 nm": 33, "633 nm": 30, "650 nm": 29}, "permittivity_at_633_nm": {"ε1": 11, "ε2": 3.4}, "interband_ε2": {"0.5 eV": 6.7, "0.75 eV": 1.2, "1 eV": 1.9, "1.25 eV": 0.55, "1.5 eV": 0.37, "2 eV": 3.7, "3 eV": 9.5, "5 eV": 5.5}, "colour_CIELAB": {"L*": 64, "a*": -2, "b*": -4, "C*": 4}, "sunlight_absorbed_by_an_opaque_piece_percent": 68, "daylight_through_a_10_nm_film_percent": 47, "width_of_hyperbolic_range_eV": 0.0, "absorption_of_a_small_sphere_in_water_um2_per_um3": {"400 to 700 nm": 8.5, "700 to 1350 nm": 5.6}, "mean_interband_ε2_from_800_to_2500_nm": 1.5}, "ground_state": {"method": "r²SCAN", "program": "dft", "energy_above_hull_meV_per_atom": 41, "magnetic_order": "none"}, "notes_on_the_results": {"notes": ["The free electrons' plasma energy is 2.99 eV (3.1 across c and 2.7 along c). The plasmon is given for light polarised across c, where the crystal conducts best. That polarisation's ε₁ first rises through zero at 0.99 eV, but with an ε₂ of 2.8 that is too damped to count as a plasmon. With such a loss a zero counts only if its width is under a fifth of its energy, and this one's width is 0.32 eV. The lowest zero that is sharp, or has little loss, is the plasmon at 13.46 eV. By axis, the lowest plasmons are: none under 8 eV (a zero at 0.99 eV is too damped) across c and 1.13 eV along c.", "Up to 8 eV, the mean ε₂ of the transitions between bands has local peaks of 11 at 2.8 eV and 9.6 at 6.7 eV. For light polarised across c, the ε₂ of the transitions between bands is already over 1 at 0.3 eV, the lowest energy that is looked at, so no onset is given. But it falls under 1 higher up. Counting only energies below 5 eV, it stays there longest from 1.18 eV, and that stretch ends at 1.70 eV. A clear window, in which it stays under 1 just above the plasmon, is looked for only where the plasmon lies under 5 eV.", "At 633 nm, by axis, ε is 13 + 4.5i across c and 7.4 + 1.1i along c. Depending on the polarisation, it reflects 34% across c and 22% along c, a contrast of 12 points.", "Between 0.5 and 5 eV, a small sphere of it in water absorbs with its most prominent peak at 0.87 eV, where its cross-section for each volume is 37 μm² per μm³ and ε is −3.0 + 2.3i for the polarisation that absorbs most. The sphere's plasmon needs ε₁ near −3.5 and a small ε₂.", "From 1.00 eV to 1.13 eV, ε₁ is negative for one polarisation and positive for another, and that is the widest of several such stretches. But to count as hyperbolic it has to be larger in size than ε₂ in both, and no such range is 0.05 eV wide. Within that stretch it comes nearest at 1.03 eV, where ε is 0.53 + 2.8i across c and −0.46 + 2.7i along c."]}, "run_times": {"this_property": ["r²SCAN single point with independent-particle optics (15 atoms, 7×7×7 k-mesh, 158 bands, k·p interpolation between the k-points): 2.2 min on 4 vCPUs (AMD EPYC)."]}}